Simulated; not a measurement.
{"formula": "Na4OBr2", "space_group": "I4/mmm", "property": "phonon spectrum", "method": {"name": "harmonic phonons by finite displacements in r²SCAN", "program": "The DFT code for the forces and phonopy 4.13 for the interpolation, with our own scripts for the force constants and sums", "known_error": "In our tests of r²SCAN on insulators without moments, the highest optical frequency at Γ, without any longitudinal shift, was typically 1.3% from the measured one (91 crystals) and the entropy at 298 K 1.2% (62), with nine in ten within about 6 and 4%, but one soft polar mode was 30% too low."}, "notes": ["The force constants are from frozen waves at 14 distinct wavevectors, on a superlattice that is at least 24 Å across.", "The LO–TO splitting is from Born charges and ε∞ found by perturbation theory with r²SCAN.", "The optical frequencies at Γ are without the shift of the longitudinal modes.", "The sums over the modes are given whether or not the crystal survives to each temperature, and leave out anharmonicity and thermal expansion.", "An instability between the calculated wavevectors could be missed, as could a weak one to a uniform strain.", "The Debye temperature is that of a Debye spectrum with the same mean frequency, and can lie far from the usual one, which rests on the sound waves.", "The dispersion's lines are in the reciprocal axes of the conventional cell, and run from Γ up to the wave that doubles the primitive cell. A point with * is interpolated, which is least sure for the lowest branches, and can make a real mode imaginary. At ζ = 0 the longitudinal modes have their shift for that direction.", "Wavevectors q are in the reciprocal axes of the conventional cell.", "The remaining notes are on the crystal's structure and ground state.", "The gap in r²SCAN is typically 20 to 30% too narrow, by our tests."], "values": {"has_imaginary_modes": false, "highest_frequency_cm-1": 449, "optical_frequencies_at_gamma_cm-1": [68, 68, 88, 88, 103, 106, 106, 110, 110, 115, 124, 213, 213, 236, 238, 378, 413, 413], "highest_longitudinal_frequency_at_gamma_cm-1": 449, "frequencies_at_zone_boundary_cm-1": {"q = (0, 0, 1)": [35, 35, 57, 57, 86, 86, 92, 92, 105, 105, 109, 109, 119, 124, 212, 212, 231, 255, 413, 413, 426], "q = (1/2, 1/2, 0)": [55, 61, 69, 71, 73, 79, 81, 85, 88, 109, 119, 166, 168, 174, 205, 224, 267, 338, 367, 374, 374], "q = (1/2, 0, 1/2)": [63, 63, 69, 69, 78, 79, 83, 91, 110, 111, 122, 133, 165, 192, 199, 200, 230, 312, 366, 401, 413]}, "dispersion_cm-1": {"(ζ, 0, 0)": {"ζ = 0": [0, 0, 0, 68, 68, 88, 103, 106, 106, 110, 110, 115, 124, 130, 213, 236, 238, 242, 378, 413, 449], "ζ = 1/4*": [40, 41, 65, 67, 71, 86, 88, 96, 110, 115, 116, 118, 155, 156, 204, 225, 231, 271, 371, 413, 432], "ζ = 1/2*": [63, 63, 64, 76, 76, 79, 84, 91, 109, 111, 122, 133, 165, 192, 192, 210, 226, 312, 367, 400, 413], "ζ = 3/4*": [52, 53, 59, 65, 81, 87, 89, 93, 107, 113, 116, 119, 130, 167, 204, 221, 241, 258, 392, 413, 417], "ζ = 1": [35, 35, 57, 57, 86, 86, 92, 92, 105, 105, 109, 109, 119, 124, 212, 212, 231, 255, 413, 413, 426]}, "(ζ, ζ, 0)": {"ζ = 0": [0, 0, 0, 68, 68, 88, 103, 106, 106, 110, 110, 115, 124, 130, 213, 236, 238, 242, 378, 413, 449], "ζ = 1/8*": [27, 34, 49, 67, 71, 93, 97, 99, 102, 105, 118, 127, 138, 138, 218, 227, 234, 254, 374, 408, 443], "ζ = 1/4*": [50, 55, 67, 73, 77, 83, 89, 92, 94, 100, 125, 142, 154, 173, 220, 220, 235, 276, 367, 395, 425], "ζ = 3/8*": [63, 64, 70, 72, 74, 78, 80, 83, 91, 107, 122, 154, 164, 194, 200, 220, 257, 309, 366, 381, 398], "ζ = 1/2": [55, 61, 69, 71, 73, 79, 81, 85, 88, 109, 119, 166, 168, 174, 205, 224, 267, 338, 367, 374, 374]}, "(0, 0, ζ)": {"ζ = 0": [0, 0, 0, 68, 68, 88, 88, 103, 106, 106, 110, 110, 124, 151, 213, 213, 236, 238, 413, 413, 428], "ζ = 1/4*": [12, 12, 24, 67, 67, 89, 89, 102, 106, 106, 110, 110, 124, 148, 213, 213, 233, 242, 413, 413, 428], "ζ = 1/2*": [23, 23, 47, 63, 63, 91, 91, 100, 106, 106, 109, 109, 124, 138, 213, 213, 231, 248, 413, 413, 427], "ζ = 3/4*": [31, 31, 59, 59, 69, 92, 92, 95, 106, 106, 109, 109, 124, 126, 212, 212, 231, 253, 413, 413, 426], "ζ = 1": [35, 35, 57, 57, 86, 86, 92, 92, 105, 105, 109, 109, 119, 124, 212, 212, 231, 255, 413, 413, 426]}}, "density_of_states": {"bin_width_cm-1": 25, "percent_of_modes": [0, 2, 18, 21, 11, 6, 5, 5, 7, 6, 2, 1, 2, 0, 3, 4, 6, 1]}, "mean_frequency_cm-1": 167, "mean_frequency_by_element_cm-1": {"Na": 168, "O": 346, "Br": 76}, "debye_temperature_of_the_mean_frequency_K": 321, "widest_gap_cm-1": 28, "branch_groups": [{"branches": 18, "range_cm-1": [0, 338], "kinetic_energy_percent": {"Na": 63, "Br": 33}}, {"branches": 3, "range_cm-1": [366, 449], "kinetic_energy_percent": {"O": 76, "Na": 24}}], "zero_point_energy_meV_per_atom": 31.1, "vibrational_free_energy_meV_per_atom": {"50 K": 30, "100 K": 25, "200 K": 3, "298 K": -30, "600 K": -173, "1000 K": -422}, "vibrational_entropy_J_per_K_mol_atoms": {"50 K": 5.3, "100 K": 14.3, "200 K": 27.6, "298 K": 36.5, "600 K": 53.3, "1000 K": 65.9}, "isochoric_heat_capacity_J_per_K_mol_atoms": {"50 K": 9.5, "100 K": 16.3, "200 K": 21.5, "298 K": 23.2, "600 K": 24.5, "1000 K": 24.8}, "isochoric_specific_heat_at_298_K_J_per_g_K": 0.606, "mean_on_site_force_constant_N_per_m": {"Na": 49, "O": 121, "Br": 30}, "rms_displacement_along_one_axis_at_298_K_Å": {"Na": 0.16, "O": 0.105, "Br": 0.141}, "rms_displacement_along_one_axis_at_0_K_Å": {"Na": 0.076, "O": 0.061, "Br": 0.055}, "rms_displacement_by_axis_at_298_K_Å": {"Na": {"c": 0.153, "perpendicular to c": 0.163}, "O": {"c": 0.115, "perpendicular to c": 0.1}, "Br": {"c": 0.128, "perpendicular to c": 0.147}}}, "structure": {"cell": {"a": 4.484, "c": 14.853}, "sites": [["Na", "4c", 0, 0.5, 0], ["Na", "4e", 0, 0, 0.1521], ["O", "2a", 0, 0, 0], ["Br", "4e", 0, 0, 0.3495]], "relaxed_in": "r²SCAN", "starting_structure": "a measured one from the Crystallography Open Database"}, "ground_state": {"method": "r²SCAN", "program": "dft", "energy_above_hull_meV_per_atom": 1, "magnetic_order": "none"}, "notes_on_the_results": {"notes": ["The zone's boundary is listed only where a wave doubles the cell. The softest mode there has 56% of its kinetic energy on Br and 37% on Na, and moves the atoms mostly perpendicular to c."]}, "run_times": {"this_property": ["r²SCAN single point, 25 runs: from 11 s (7 atoms, 144 k-points) to 31 s (14 atoms, 72 k-points) on 4 vCPUs (AMD EPYC), summing to 10 min.", "r²SCAN single point, 62 runs: from 11 s (21 atoms, 48 k-points) to 34 s (42 atoms, 24 k-points) on 16 vCPUs, summing to 20 min.", "r²SCAN DFPT permittivity and Born charges with their ground state (7 atoms, 100 k-points, further k-points of its own for the field's response): 23 s on 4 vCPUs (AMD EPYC).", "phonopy, phonon spectrum and thermal properties from given force constants (7 atoms): 3 s on 4 vCPUs (AMD EPYC).", "phonopy, phonon density of states from given force constants (7 atoms): 2 s on 4 vCPUs (AMD EPYC).", "phonopy, phonon dispersion from given force constants (7 atoms): 2 s on 4 vCPUs (AMD EPYC).", "Together these used 6.1 vCPU-hours."]}}